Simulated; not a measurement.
{"formula": "SrLaAgS3", "space_group": "Pnma", "property": "Raman spectrum", "method": {"name": "harmonic modes at Γ, from force constants by displacements in r²SCAN+rVV10, and Born charges and Raman tensors by perturbation theory in r²SCAN, with Placzek's formula for a powder's areas at 532 nm and 300 K, off resonance", "program": "The DFT code, with our own scripts for the modes, their symmetries and their areas", "known_error": "In our tests on 40 insulators, half of 110 measured Raman lines were met within 1.4%, and nine in ten within 7%; the line of largest area was the one that is measured strongest in 8 of 10 crystals (whose spectra we took from memory), and no efficiency was set against a measured one."}, "notes": ["Strongest means of largest area. Widths aren't calculated, and a narrow line may stand taller.", "Only a few kinds of bond are examined in naming a mode's motion, so it may also stretch others.", "The remaining notes are on the crystal's structure and ground state.", "r²SCAN+rVV10 puts Cu's and Ag's filled d levels too high, so such a compound's gap is typically 0.6 to 1.1 eV too narrow, and can close."], "caution": "Some of these results are doubtful; see the notes after them.", "structure": {"cell": {"a": 10.84, "b": 4.144, "c": 13.128}, "sites": [["Ag", "4c", 0.2321, 0.25, 0.2268], ["Sr", "4c", 0.2919, 0.25, 0.5001], ["La", "4c", 0.0165, 0.25, 0.7303], ["S", "4c", 0.0418, 0.25, 0.1175], ["S", "4c", 0.2571, 0.25, 0.8388], ["S", "4c", 0.4009, 0.25, 0.0964]], "relaxed_in": "r²SCAN+rVV10", "starting_structure": "a calculated one from the Open Quantum Materials Database"}, "values": {"lines_allowed_by_symmetry": 36, "strongest_line_cm-1": 286, "strongest_line_percent_of_area": 19, "strongest_line_efficiency_1e-9_per_cm_per_sr": 190, "total_efficiency_1e-9_per_cm_per_sr": 980, "lines": [{"frequency_cm-1": 40, "symmetry": "Ag", "area_percent_of_strongest": null, "kinetic_energy_and_motion": "La 53%, Ag 26%, S 17%"}, {"frequency_cm-1": 45, "symmetry": "Ag", "area_percent_of_strongest": null, "kinetic_energy_and_motion": "La 40%, Sr 33%, S 17%"}, {"frequency_cm-1": 47, "symmetry": "B1g", "area_percent_of_strongest": null, "kinetic_energy_and_motion": "Ag 44%, La 39%, S 15%"}, {"frequency_cm-1": 58, "symmetry": "B3g", "area_percent_of_strongest": 68, "kinetic_energy_and_motion": "Ag 62%, Sr 22%"}, {"frequency_cm-1": 64, "symmetry": "Ag", "area_percent_of_strongest": 55, "kinetic_energy_and_motion": "Ag 67%, Sr 15%"}, {"frequency_cm-1": 69, "symmetry": "B2g", "area_percent_of_strongest": 7, "kinetic_energy_and_motion": "Ag 68%, S 16%"}, {"frequency_cm-1": 71, "symmetry": "B1g", "area_percent_of_strongest": 2, "kinetic_energy_and_motion": "Sr 34%, La 27%, Ag 23%"}, {"frequency_cm-1": 71, "symmetry": "B3g", "area_percent_of_strongest": 5, "kinetic_energy_and_motion": "La 75%, S 19%"}, {"frequency_cm-1": 80, "symmetry": "B2g", "area_percent_of_strongest": "<1", "kinetic_energy_and_motion": "La 63%, S 17%"}, {"frequency_cm-1": 87, "symmetry": "B2g", "area_percent_of_strongest": 15, "kinetic_energy_and_motion": "Ag 63%, La 16%"}, {"frequency_cm-1": 90, "symmetry": "B3g", "area_percent_of_strongest": 2, "kinetic_energy_and_motion": "Sr 73%, Ag 25%"}, {"frequency_cm-1": 91, "symmetry": "B1g", "area_percent_of_strongest": 2, "kinetic_energy_and_motion": "Sr 61%, Ag 26%"}, {"frequency_cm-1": 95, "symmetry": "B2g", "area_percent_of_strongest": "<1", "kinetic_energy_and_motion": "Sr 39%, Ag 35%, La 25%"}, {"frequency_cm-1": 98, "symmetry": "B2g", "area_percent_of_strongest": 4, "kinetic_energy_and_motion": "Sr 87%"}, {"frequency_cm-1": 102, "symmetry": "Ag", "area_percent_of_strongest": 7, "kinetic_energy_and_motion": "Ag 46%, La 30%, Sr 17%"}, {"frequency_cm-1": 115, "symmetry": "Ag", "area_percent_of_strongest": 7, "kinetic_energy_and_motion": "Sr 77%"}, {"frequency_cm-1": 122, "symmetry": "Ag", "area_percent_of_strongest": 13, "kinetic_energy_and_motion": "Sr 49%, La 21%, S 16%"}, {"frequency_cm-1": 151, "symmetry": "B2g", "area_percent_of_strongest": 1, "kinetic_energy_and_motion": "La 57%, Sr 35%"}, {"frequency_cm-1": 169, "symmetry": "B3g", "area_percent_of_strongest": "<1", "kinetic_energy_and_motion": "S 84%, La 15%"}, {"frequency_cm-1": 170, "symmetry": "B1g", "area_percent_of_strongest": 4, "kinetic_energy_and_motion": "S 84%, La 16%"}, {"frequency_cm-1": 177, "symmetry": "Ag", "area_percent_of_strongest": 7, "kinetic_energy_and_motion": "S 78%, La 19%"}, {"frequency_cm-1": 192, "symmetry": "B1g", "area_percent_of_strongest": 44, "kinetic_energy_and_motion": "S 93%"}, {"frequency_cm-1": 193, "symmetry": "Ag", "area_percent_of_strongest": 2, "kinetic_energy_and_motion": "S 76%, La 22%"}, {"frequency_cm-1": 194, "symmetry": "B3g", "area_percent_of_strongest": "<1", "kinetic_energy_and_motion": "S 93%"}, {"frequency_cm-1": 197, "symmetry": "B2g", "area_percent_of_strongest": 2, "kinetic_energy_and_motion": "S 97%"}, {"frequency_cm-1": 210, "symmetry": "B2g", "area_percent_of_strongest": 5, "kinetic_energy_and_motion": "S 81%"}, {"frequency_cm-1": 222, "symmetry": "Ag", "area_percent_of_strongest": 70, "kinetic_energy_and_motion": "S 94%"}, {"frequency_cm-1": 241, "symmetry": "Ag", "area_percent_of_strongest": 18, "kinetic_energy_and_motion": "S 92%; stretches Ag–S"}, {"frequency_cm-1": 242, "symmetry": "B3g", "area_percent_of_strongest": "<1", "kinetic_energy_and_motion": "S 91%; stretches Ag–S"}, {"frequency_cm-1": 244, "symmetry": "B1g", "area_percent_of_strongest": "<1", "kinetic_energy_and_motion": "S 91%; stretches Ag–S"}, {"frequency_cm-1": 245, "symmetry": "B2g", "area_percent_of_strongest": 3, "kinetic_energy_and_motion": "S 95%"}, {"frequency_cm-1": 263, "symmetry": "B2g", "area_percent_of_strongest": 9, "kinetic_energy_and_motion": "S 92%; stretches Ag–S"}, {"frequency_cm-1": 275, "symmetry": "Ag", "area_percent_of_strongest": 58, "kinetic_energy_and_motion": "S 87%; stretches Ag–S"}, {"frequency_cm-1": 275, "symmetry": "B2g", "area_percent_of_strongest": 2, "kinetic_energy_and_motion": "S 93%; stretches Ag–S"}, {"frequency_cm-1": 286, "symmetry": "Ag", "area_percent_of_strongest": 100, "kinetic_energy_and_motion": "S 98%; stretches Ag–S"}, {"frequency_cm-1": 290, "symmetry": "B2g", "area_percent_of_strongest": 2, "kinetic_energy_and_motion": "S 85%; stretches Ag–S"}], "optical_modes_by_where_symmetry_allows_them": {"Raman": "12Ag + 6B1g + 12B2g + 6B3g", "infrared": "11B1u + 5B2u + 11B3u", "neither Raman nor infrared": "6Au"}, "mean_electronic_permittivity": 5.75}, "ground_state": {"method": "r²SCAN+rVV10", "program": "dft", "energy_above_hull_meV_per_atom": 37, "magnetic_order": "none"}, "notes_on_the_results": {"notes": ["Its lines under 50 cm⁻¹ aren't counted among the strongest, in the shares or in the efficiencies. They lie close to the laser's own line, and their areas go nearly as the inverse square of an unsure frequency. As calculated, and in percent of the strongest line above 50 cm⁻¹, those areas are 77 at 40, 7 at 45 and 1 at 47 cm⁻¹.", "The line at 222 cm⁻¹ is 70% as strong as the strongest, so the calculation's error could make them change places.", "In the vibration at 286 cm⁻¹, with the largest move of an atom taken as 0.1 Å, the first-order changes of length include +0.03 to +0.10 Å for Ag–S (2.51 to 2.54 Å long, and changing most at 2.51), +0.01 to +0.04 Å for La–S (2.86 to 2.97 Å long, and changing most at 2.95) and −0.09 to 0.00 Å for Sr–S (3.01 to 3.20 Å long, and changing most at 3.12).", "For the three strongest lines above 50 cm⁻¹, the sites with at least 15% of the kinetic energy are: S1 (57%), S2 (22%) and S3 (19%) in the Ag line at 286 cm⁻¹; S2 (49%), S1 (27%) and S3 (17%) in the Ag line at 222 cm⁻¹; Ag (62%) and Sr (22%) in the B3g line at 58 cm⁻¹. An element's sites are numbered in the structure's order.", "With a least direct gap of only 2.18 eV in r²SCAN+rVV10, the Raman strengths are rough, and in our test a gap of 1.2 eV gave ZnO the wrong strongest line. They grow fast as a gap narrows, so any error in the gap shows in them, and a laser of 2.33 eV that is near the real gap, or above it, gives other strengths, by resonance.", "A separate calculation of its harmonic spectrum, by frozen waves, found no imaginary mode at its own wavevectors."]}, "run_times": {"this_property": ["r²SCAN+rVV10 finite-difference Γ-point phonons with their ground state (24 atoms, 32 k-points): 4.6 min on 16 vCPUs (Intel Xeon).", "r²SCAN DFPT permittivity and Born charges with their ground state (24 atoms, 32 k-points, further k-points of its own for the field's response): 99 s on 16 vCPUs (Intel Xeon).", "r²SCAN DFPT Raman tensors and χ⁽²⁾ with their ground state (24 atoms, 36 k-points, 108-point k-mesh for the density and further k-points of its own for the field's response): 13 min on 16 vCPUs (Intel Xeon).", "Together these used 5.0 vCPU-hours."]}}